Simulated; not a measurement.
{"material": "amorphous Si₀.₇Zr₀.₃O₂ on GaN", "family": "amorphous insulators on GaN and silicon carbide", "design": {"channel": "GaN", "host": "Si", "guest": "Zr", "share": 0.3, "nitrogen": 0}, "what": "one cell of amorphous Si₀.₇Zr₀.₃O₂", "formula": "Zr11O74Si26", "method": "Quenched from the melt with the learned potential PET-MAD, which also gave the vibrations, and relaxed with its cell in r²SCAN (our DFT code). The gap with vibrations is from one snapshot, so its difference from the gap at rest is noisy. A gap is at Γ. It passes over one filled level for every 20 anions, and up to as many empty ones that are spread over fewer than ten atoms. The optical permittivity is from r²SCAN in VASP.", "check_against_measurements": {"summary": "Barriers for holes were compared with 18 photoemission values from three groups, mostly of simple oxides on GaN. A change of insulator within one group's values was 0.63 eV off, against 1.03 eV for predicting no change, but among the metal oxides alone it was hardly better than predicting no change. Barriers for electrons failed the same check (1.6 eV off, no better than no change), and oxynitrides, the interface's own dipole and the other properties are unchecked.", "properties": {"barrier for holes": {"bar": "missed, with an error in a change of 0.63 eV, where 0.5 was allowed and predicting no change gives 1.03", "least_change_taken_as_resolved": "0.65 eV"}}, "failed": {"barrier for electrons": "an error in a change of 1.63 eV, against a bar of 0.50 and 1.60 for predicting no change"}}, "known_limit": "Against 12 measured cases on GaN and SiC, ten of this method's conduction edges were within about 0.8 eV, as often high as low. MgO's was about 3 eV too low, and that of an oxide of Al and Ti 1.5 eV too high. So a change in the barrier for electrons between insulators was no better than predicting none.", "caveats": ["By our own rule, a cell is partly crystallised if its cations' strongest Bragg peak is over half a perfect crystal's. Glassy ones have 0.15 to 0.4 of it, and some lie between.", "The hybrid's gaps of these glasses can miss those of real films by about 2 eV either way. Silica's is 9.9 eV against a measured 8.9 (Afanas'ev and Stesmans, 2000), and MgO's barriers on GaN are 2.3 eV for holes and 0.1 for electrons, against a measured 1.2 and 2.8 (Supardan and colleagues, 2019)."], "quench_ps": 13.8, "partly_crystallised": false, "density_g_cm3": 2.778, "optical_permittivity_zz": 2.51, "gap_ev": {"r2scan": 4.976, "hse06": 6.13, "dielectric_dependent_pbe0": 8.403, "dielectric_dependent_pbe0_with_vibrations": 7.965}, "cations": {"Si": {"anions_around": 4.0, "median_bond_angstrom": 1.62}, "Zr": {"anions_around": 5.636, "median_bond_angstrom": 2.06}}, "largest_force_left_ev_angstrom": 0.035, "structure_from_learned_potential": {"lattice_angstrom": [[12.035, 0.0, 0.0], [0.0, 12.035, 0.0], [0.0, 0.0, 12.035]], "sites_fractional": [["O", 0.3346, 0.5682, 0.4683], ["O", 0.8825, 0.7489, 0.7219], ["O", 0.8723, 0.8002, 0.9396], ["Si", 0.9969, 0.0993, 0.1252], ["O", 0.5192, 0.1867, 0.0559], ["Zr", 0.581, 0.9107, 0.8359], ["Si", 0.5952, 0.2962, 0.0625], ["O", 0.2598, 0.6647, 0.272], ["O", 0.4077, 0.7385, 0.6169], ["O", 0.2748, 0.1794, 0.1805], ["O", 0.5401, 0.2132, 0.6181], ["O", 0.2623, 0.2499, 0.9579], ["O", 0.285, 0.8872, 0.2203], ["O", 0.8289, 0.7637, 0.3249], ["O", 0.5719, 0.5721, 0.5085], ["Zr", 0.7843, 0.6052, 0.0122], ["Si", 0.9962, 0.0356, 0.7009], ["Zr", 0.2276, 0.0533, 0.5369], ["O", 0.0594, 0.3178, 0.314], ["Zr", 0.3322, 0.0469, 0.2637], ["O", 0.92, 0.6931, 0.1228], ["Si", 0.4012, 0.8378, 0.5324], ["Si", 0.9243, 0.816, 0.0642], ["Si", 0.9462, 0.8121, 0.8191], ["O", 0.2259, 0.4524, 0.3218], ["O", 0.2417, 0.1812, 0.6374], ["O", 0.4816, 0.0287, 0.1941], ["O", 0.4228, 0.5225, 0.2654], ["Si", 0.4951, 0.0522, 0.0619], ["O", 0.0782, 0.8132, 0.2914], ["O", 0.0351, 0.1425, 0.7823], ["O", 0.065, 0.3538, 0.8953], ["Si", 0.6055, 0.6389, 0.812], ["O", 0.0642, 0.0044, 0.191], ["O", 0.1803, 0.0121, 0.3713], ["O", 0.4089, 0.18, 0.7983], ["Zr", 0.4437, 0.5747, 0.6042], ["O", 0.8649, 0.9001, 0.1468], ["Si", 0.2121, 0.2381, 0.0788], ["O", 0.4936, 0.5852, 0.7677], ["O", 0.6746, 0.0889, 0.4847], ["Si", 0.5457, 0.4953, 0.2188], ["O", 0.6841, 0.6623, 0.7028], ["O", 0.0654, 0.7518, 0.8481], ["O", 0.7164, 0.2719, 0.1203], ["Zr", 0.0854, 0.6884, 0.1888], ["Si", 0.316, 0.5496, 0.3408], ["Si", 0.0711, 0.9491, 0.3161], ["Si", 0.6865, 0.287, 0.8357], ["O", 0.9678, 0.9401, 0.7946], ["O", 0.1435, 0.6408, 0.0265], ["O", 0.2519, 0.8271, 0.9532], ["Zr", 0.8372, 0.0569, 0.4615], ["O", 0.8905, 0.0541, 0.6217], ["Si", 0.3197, 0.9399, 0.9134], ["Si", 0.8148, 0.3605, 0.1428], ["O", 0.5206, 0.8874, 0.4932], ["O", 0.3698, 0.0146, 0.0161], ["O", 0.8518, 0.3581, 0.2717], ["O", 0.6811, 0.5652, 0.8985], ["O", 0.4648, 0.4085, 0.6213], ["O", 0.6726, 0.8172, 0.1803], ["O", 0.4573, 0.7624, 0.2378], ["O", 0.6628, 0.3774, 0.5146], ["Si", 0.7511, 0.7059, 0.4199], ["Si", 0.5863, 0.7308, 0.2379], ["O", 0.2319, 0.0198, 0.8493], ["O", 0.7717, 0.5723, 0.4358], ["O", 0.7069, 0.8805, 0.7241], ["O", 0.9251, 0.3435, 0.0616], ["O", 0.9214, 0.0847, 0.0155], ["Zr", 0.5273, 0.0482, 0.517], ["O", 0.97, 0.9727, 0.3966], ["Si", 0.1271, 0.4099, 0.2461], ["Zr", 0.2448, 0.1742, 0.8037], ["O", 0.53, 0.022, 0.6929], ["O", 0.5955, 0.6134, 0.1674], ["O", 0.9, 0.2075, 0.4289], ["O", 0.0996, 0.9994, 0.6233], ["O", 0.6234, 0.4583, 0.3205], ["O", 0.6591, 0.3596, 0.727], ["O", 0.9307, 0.1675, 0.2188], ["Zr", 0.0388, 0.4628, 0.0068], ["O", 0.7681, 0.7738, 0.5347], ["O", 0.4179, 0.8978, 0.8369], ["Si", 0.9351, 0.2617, 0.3149], ["O", 0.0607, 0.8289, 0.0549], ["Si", 0.5805, 0.346, 0.6177], ["O", 0.92, 0.5509, 0.943], ["O", 0.5845, 0.9888, 0.9844], ["O", 0.3335, 0.8061, 0.4184], ["O", 0.7722, 0.4843, 0.1156], ["O", 0.1699, 0.3653, 0.1228], ["Si", 0.1384, 0.761, 0.9598], ["Si", 0.5217, 0.1479, 0.7381], ["Zr", 0.9589, 0.2176, 0.9148], ["Si", 0.66, 0.4936, 0.4456], ["O", 0.5345, 0.3969, 0.1292], ["Si", 0.3351, 0.7849, 0.2872], ["O", 0.6237, 0.3422, 0.9402], ["O", 0.6271, 0.718, 0.3647], ["O", 0.3859, 0.0887, 0.417], ["O", 0.6296, 0.165, 0.8163], ["O", 0.3365, 0.9449, 0.586], ["O", 0.5948, 0.7544, 0.8818], ["Si", 0.7801, 0.8697, 0.251], ["O", 0.8171, 0.2683, 0.8568], ["O", 0.0912, 0.1766, 0.0603], ["Si", 0.7567, 0.7701, 0.6696], ["O", 0.7596, 0.9731, 0.3268], ["O", 0.0564, 0.5187, 0.2017]]}, "structure_after_r2scan": {"lattice_angstrom": [[12.111, -0.312, -0.083], [-0.312, 12.288, -0.14], [-0.083, -0.14, 11.73]], "sites_fractional": [["O", 0.345, 0.5783, 0.471], ["O", 0.8692, 0.745, 0.7243], ["O", 0.8737, 0.8006, 0.9434], ["Si", 0.9942, 0.1009, 0.1249], ["O", 0.5146, 0.19, 0.0434], ["Zr", 0.5719, 0.912, 0.8309], ["Si", 0.5935, 0.2978, 0.0609], ["O", 0.2635, 0.6671, 0.2681], ["O", 0.4481, 0.748, 0.6138], ["O", 0.274, 0.1828, 0.1783], ["O", 0.5346, 0.2194, 0.6181], ["O", 0.2566, 0.2518, 0.9549], ["O", 0.2934, 0.8848, 0.2171], ["O", 0.8261, 0.7631, 0.3299], ["O", 0.5806, 0.571, 0.5077], ["Zr", 0.7799, 0.5988, 0.0333], ["Si", 0.0023, 0.0269, 0.7009], ["Zr", 0.2374, 0.0389, 0.5363], ["O", 0.0605, 0.3217, 0.3135], ["Zr", 0.3317, 0.0491, 0.2542], ["O", 0.9194, 0.6923, 0.1281], ["Si", 0.4223, 0.8415, 0.5282], ["Si", 0.928, 0.8129, 0.0702], ["Si", 0.9423, 0.8089, 0.8201], ["O", 0.2222, 0.4635, 0.3299], ["O", 0.2537, 0.1693, 0.6345], ["O", 0.4856, 0.0425, 0.1953], ["O", 0.418, 0.5257, 0.2583], ["Si", 0.4945, 0.0584, 0.0584], ["O", 0.0782, 0.8179, 0.2895], ["O", 0.0424, 0.1362, 0.7829], ["O", 0.0577, 0.3556, 0.8984], ["Si", 0.588, 0.6462, 0.83], ["O", 0.0657, 0.0088, 0.1836], ["O", 0.1837, 0.0096, 0.3663], ["O", 0.4123, 0.1668, 0.8054], ["Zr", 0.4557, 0.5814, 0.6083], ["O", 0.8734, 0.8963, 0.1554], ["Si", 0.2095, 0.2449, 0.0805], ["O", 0.476, 0.5865, 0.7829], ["O", 0.6871, 0.1095, 0.4798], ["Si", 0.5371, 0.4924, 0.2119], ["O", 0.6643, 0.6622, 0.7153], ["O", 0.0581, 0.7486, 0.8447], ["O", 0.705, 0.2726, 0.1337], ["Zr", 0.0888, 0.6887, 0.1926], ["Si", 0.3184, 0.5581, 0.3404], ["Si", 0.0696, 0.9515, 0.3098], ["Si", 0.6956, 0.2913, 0.8334], ["O", 0.9723, 0.9334, 0.7948], ["O", 0.1363, 0.6416, 0.0252], ["O", 0.2498, 0.8242, 0.9516], ["Zr", 0.8416, 0.0567, 0.4614], ["O", 0.8939, 0.0431, 0.6235], ["Si", 0.3146, 0.9381, 0.9113], ["Si", 0.8109, 0.357, 0.1552], ["O", 0.5337, 0.9058, 0.4836], ["O", 0.3671, 0.0127, 0.0194], ["O", 0.8512, 0.3472, 0.2861], ["O", 0.6638, 0.583, 0.9207], ["O", 0.4729, 0.4165, 0.6222], ["O", 0.6816, 0.8048, 0.1705], ["O", 0.4617, 0.7612, 0.2145], ["O", 0.6612, 0.3779, 0.5099], ["Si", 0.7428, 0.7005, 0.4177], ["Si", 0.5864, 0.725, 0.2257], ["O", 0.2257, 0.0136, 0.8515], ["O", 0.7687, 0.571, 0.4228], ["O", 0.701, 0.8763, 0.7279], ["O", 0.9173, 0.3421, 0.0699], ["O", 0.9172, 0.0855, 0.0121], ["Zr", 0.539, 0.0627, 0.505], ["O", 0.9693, 0.9764, 0.3889], ["Si", 0.1269, 0.4153, 0.2469], ["Zr", 0.248, 0.1644, 0.8042], ["O", 0.5351, 0.0281, 0.6837], ["O", 0.5948, 0.6059, 0.1594], ["O", 0.9149, 0.2048, 0.4407], ["O", 0.1028, 0.9924, 0.6209], ["O", 0.6105, 0.4522, 0.3155], ["O", 0.6654, 0.3649, 0.7269], ["O", 0.9301, 0.1617, 0.2252], ["Zr", 0.0271, 0.464, 0.0092], ["O", 0.7528, 0.7629, 0.5389], ["O", 0.4088, 0.9045, 0.8275], ["Si", 0.9391, 0.2587, 0.322], ["O", 0.0637, 0.8246, 0.0583], ["Si", 0.5815, 0.3504, 0.6177], ["O", 0.9048, 0.5426, 0.9507], ["O", 0.5806, 0.996, 0.9802], ["O", 0.358, 0.7979, 0.4115], ["O", 0.7724, 0.4791, 0.1359], ["O", 0.174, 0.3699, 0.1246], ["Si", 0.1344, 0.7582, 0.958], ["Si", 0.5223, 0.1486, 0.7375], ["Zr", 0.9601, 0.2158, 0.9115], ["Si", 0.658, 0.4903, 0.4404], ["O", 0.5246, 0.3948, 0.1188], ["Si", 0.3469, 0.7852, 0.2768], ["O", 0.6417, 0.3466, 0.9439], ["O", 0.6208, 0.7139, 0.3576], ["O", 0.3881, 0.0864, 0.4132], ["O", 0.632, 0.1727, 0.8145], ["O", 0.3411, 0.9314, 0.5815], ["O", 0.5738, 0.7644, 0.8899], ["Si", 0.7821, 0.8642, 0.2542], ["O", 0.8244, 0.2697, 0.8478], ["O", 0.0853, 0.1852, 0.0634], ["Si", 0.7434, 0.7646, 0.6762], ["O", 0.7532, 0.9644, 0.3314], ["O", 0.0569, 0.5184, 0.2004]]}, "run_times": ["r²SCAN and HSE06 on the channel's crystal in our DFT code (4 atoms): 11 s on 16 vCPUs (Intel Xeon).", "melt, quench and vibrations of the glass with PET-MAD, 6 runs (111 atoms): 1,100 to 2,789 s each on 4 vCPUs (AMD EPYC, Intel Xeon).", "r²SCAN relaxation of the glass in our DFT code, 6 runs (111 atoms): 137 to 367 s each on 16 vCPUs (AMD EPYC, Intel Xeon).", "levels of the glass in our DFT code, once with HSE06 and twice with dielectric-dependent PBE0, 6 runs (111 atoms): 236 to 490 s each on 16 vCPUs (AMD EPYC, Intel Xeon).", "melt and quench of the insulator on the channel with PET-MAD, 10 runs (297 atoms): 1,369 to 2,384 s each on 16 vCPUs (AMD EPYC, Intel Xeon).", "r²SCAN relaxation of the stack in our DFT code, 10 runs (387 atoms): 359 to 660 s each on 16 vCPUs (AMD EPYC, Intel Xeon)."]}